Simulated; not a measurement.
{"formula": "Cr3C2", "space_group": "Pnma", "property": "the elastic constants, and the bulk, shear and Young's moduli", "method": {"name": "small strains, starting from the crystal as relaxed in AM05", "program": "VASP 6.6.1", "run_in": "AM05", "as_run": ["VASP strained the relaxed crystal, in AM05."], "in_general": "The cell is strained slightly along each independent direction, its atoms are relaxed, and the elastic constants are read from the stresses, in the ground state's own method and magnetic order. The moduli are Hill's means for a dense polycrystal at 0 K. They say how a perfect crystal gives at first, and nothing of when it yields or breaks. Our DFT code, VASP or ABINIT gives the forces and stresses, and our own scripts fit the constants to them. Outside our DFT code they also relax the atoms, and they correct VASP's stress for its cutoff."}, "notes": ["VASP strained the relaxed crystal, in AM05."], "structure": {"cell": {"a": 5.413, "b": 2.757, "c": 11.341}, "sites": [["Cr", "4c", 0.0139, 0.25, 0.0972], ["Cr", "4c", 0.1856, 0.25, 0.7264], ["Cr", "4c", 0.3678, 0.25, 0.9319], ["C", "4c", 0.098, 0.25, 0.2979], ["C", "4c", 0.239, 0.25, 0.549]], "relaxed_in": "AM05", "starting_structure": "a measured one from the Crystallography Open Database"}, "values": {"bulk_modulus_in_GPa": 352, "shear_modulus_in_GPa": 190, "Young's_modulus_in_GPa": 482}, "notes_on_the_results": {"notes": ["Elastic constants in GPa (atoms relaxed under strains of about 2%, x along a and y in the plane of a and b): C₁₁ = 541, C₁₂ = 242, C₁₃ = 247, C₂₂ = 611, C₂₃ = 245, C₃₃ = 548, C₄₄ = 258, C₅₅ = 136, C₆₆ = 269.", "A polycrystal, by Hill's mean: bulk modulus 352 GPa, shear modulus 190 GPa, Young's modulus 482 GPa, Poisson's ratio 0.27."]}, "run_times": {"this_calculation": ["The learned potential PET-OMat, finite-difference Hessian to precondition DFT's relaxation, 6 runs (20 atoms): 15 to 17 s each on 4 vCPUs (AMD EPYC), summing to 96 s.", "VASP, AM05 relaxation in a fixed cell for the elastic constants, 6 runs (20 atoms, 1,155 k-points): from 67 min to 1.9 h (both of those: 6 steps) on 32 vCPUs (AMD EPYC), summing to 8.3 h.", "Together these used 266 vCPU-hours."]}}